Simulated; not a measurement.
{"formula": "Zn2SnSiP4", "space_group": "I-4", "property": "Seebeck coefficient against doping and temperature", "of": {"carriers": "electrons"}, "method": {"name": "Boltzmann equation at a constant relaxation time, on HSE06's bands with spin–orbit coupling, as our own script fitted them to its levels and r²SCAN's", "program": "The DFT code and BoltzTraP2 26.3.1"}, "notes": ["Each mass is that of one parabolic band with as many electrons and the same conductivity or Seebeck coefficient.", "The values without an axis are for grains of all orientations side by side.", "While one sign of carrier conducts, the coefficient depends on how the relaxation time changes with energy, and not on its length. The second set of values has scattering in proportion to the density of states, which in doped crystals missed measurements by more, nearly always falling short, and sometimes had the wrong sign.", "Doping only moves the Fermi level in the static crystal's bands, which is crude at 10²¹ per cm³. Phonon drag and polarons are left out, and whether the crystal can be so doped or so heated isn't calculated.", "The remaining notes are on the crystal's structure and ground state.", "The gap in r²SCAN is typically 20 to 30% too narrow, by our tests."], "caution": "Some of these results are doubtful; see the notes after them.", "structure": {"cell": {"a": 5.512, "c": 10.9}, "sites": [["Zn", "2a", 0, 0, 0], ["Zn", "2c", 0, 0.5, 0.25], ["Sn", "2b", 0, 0, 0.5], ["Si", "2d", 0, 0.5, 0.75], ["P", "8g", 0.2284, 0.2482, 0.8667]], "relaxed_in": "r²SCAN", "starting_structure": "a calculated one from the Open Quantum Materials Database"}, "values": {"net_doping_per_cm3": [1e+18, 1e+19, 1e+20, 1e+21], "seebeck_coefficient_microvolt_per_K": {"300 K": [-410, -223, -104, -52], "600 K": [-559, -366, -207, -96], "900 K": [-658, -462, -280, -133]}, "seebeck_coefficient_with_scattering_by_density_of_states_microvolt_per_K": {"300 K": [-341, -156, -34, -31], "600 K": [-446, -253, -94, -50], "900 K": [-524, -329, -155, -68]}, "seebeck_coefficient_by_axis_microvolt_per_K": {"a": {"300 K": [-412, -226, -112, -53], "600 K": [-572, -379, -221, -99], "900 K": [-672, -476, -292, -136]}, "c": {"300 K": [-406, -220, -94, -49], "600 K": [-540, -346, -185, -91], "900 K": [-633, -437, -257, -125]}}, "conductivity_over_relaxation_time_1e18_per_ohm_m_s": {"300 K": [0.053, 0.51, 4.5, 46], "600 K": [0.047, 0.47, 4.5, 46], "900 K": [0.046, 0.46, 4.5, 45]}, "conductivity_over_relaxation_time_by_axis_1e18_per_ohm_m_s": {"a": {"300 K": [0.044, 0.43, 3.9, 48], "600 K": [0.042, 0.42, 4.2, 48], "900 K": [0.043, 0.44, 4.4, 47]}, "c": {"300 K": [0.07, 0.68, 5.6, 41], "600 K": [0.058, 0.57, 5.2, 41], "900 K": [0.05, 0.5, 4.8, 40]}}, "undoped_seebeck_coefficient_microvolt_per_K": {"900 K": 92}, "undoped_seebeck_coefficient_with_scattering_by_density_of_states_microvolt_per_K": {"900 K": -410}, "undoped_seebeck_coefficient_by_axis_microvolt_per_K": {"a": {"900 K": 106}, "c": {"900 K": 66}}, "undoped_conductivity_over_relaxation_time_1e18_per_ohm_m_s": {"900 K": 4.8e-05}, "undoped_conductivity_over_relaxation_time_by_axis_1e18_per_ohm_m_s": {"a": {"900 K": 4.6e-05}, "c": {"900 K": 5.1e-05}}, "undoped_carriers_of_each_sign_per_cm3": {"900 K": 500000000000000.0}, "fermi_level_above_the_conduction_band_bottom_eV": {"300 K": [-0.05, 0.01, 0.12, 0.34], "600 K": [-0.18, -0.06, 0.09, 0.33], "900 K": [-0.34, -0.16, 0.04, 0.31]}, "conductivity_mass_in_electron_masses": {"300 K": [0.53, 0.55, 0.63, 0.61], "600 K": [0.59, 0.6, 0.62, 0.62], "900 K": [0.62, 0.62, 0.62, 0.63]}, "seebeck_mass_in_electron_masses": {"300 K": [0.52, 0.54, 0.82, 1.7], "600 K": [0.83, 0.86, 1.1, 1.7], "900 K": [1.2, 1.2, 1.3, 1.7]}, "highest_power_factor_over_relaxation_time_1e10_W_per_m_K2_s": {"300 K": 13, "600 K": 42, "900 K": 79}, "doping_at_that_power_factor_per_cm3": {"300 K": 7e+20, "600 K": 1e+21, "900 K": 1e+21}, "seebeck_coefficient_at_that_power_factor_microvolt_per_K": {"300 K": -63, "600 K": -98, "900 K": -133}, "with_a_coefficient_of_at_least_100_microvolt_per_K": {"highest_power_factor_over_relaxation_time_1e10_W_per_m_K2_s": {"300 K": 5.6, "600 K": 42}, "doping_at_that_power_factor_per_cm3": {"300 K": 1e+20, "600 K": 9e+20}, "seebeck_coefficient_at_that_power_factor_microvolt_per_K": {"300 K": -100, "600 K": -100}}, "gap_of_these_bands_eV": 1.92}, "ground_state": {"method": "r²SCAN", "program": "dft", "energy_above_hull_meV_per_atom": 9, "magnetic_order": "none"}, "notes_on_the_results": {"notes": ["The bands are r²SCAN's, corrected by a fit to HSE06's own levels at 56 k-points. Near the edges the fit misses a point that is left out of it by about 3 meV, on average.", "The bands have a gap of 1.92 eV, against a gap of 1.45 eV in r²SCAN with spin–orbit coupling.", "Within 0.3 eV of their bottom, the conduction bands have minima at the zone-boundary point k = (0, 0, 1) (one valley), at a point near k = (0, 0, 0.22) (2 valleys, 0.16 eV higher), at the zone-boundary point k = (0, 0, 1) (one valley, 0.20 eV higher), at the zone-boundary point k = (0.5, 0.5, 0) (2 valleys, 0.27 eV higher) and further off at other points. Here k is in the reciprocal axes of the conventional cell. Valleys with a barrier of under 15 meV between them count as one. Where two bands cross, the interpolation can make the crossing look like a valley.", "The sums count the calculated bands' states within 1.2 eV of the band edges, with BoltzTraP2's limit on the Fermi function's argument (fd._FD_XMAX) set to 60. For the second set, our script finds the mean squared velocity at each energy in bins of 0.005 meV, on up to eight randomly shifted k-meshes.", "BoltzTraP2 interpolated the bands from 425 k-points that symmetry leaves distinct, and misses further points near the edges by about 1 meV. As a check, the sums were repeated with those further points in the interpolation, with other random shifts. That changes the given tables of Seebeck coefficients and conductivities by 3% or less, with a coefficient's size taken as at least 86 μV/K and at most 500.", "The undoped values hang on the gap, and the coefficient above all on the assumption that electrons and holes have the same relaxation time. At 900 K the two sets disagree even in its sign, so the bands alone don't settle it. At 900 K they hold only for a perfect crystal, since a real one's defects can outnumber so few carriers. At 300 and 600 K so few carriers cross the gap that they aren't given.", "The highest power factor is sought among the dopings of 10¹⁷ to 10²¹ per cm³ that give the coefficient the carriers' own sign, and leave the Fermi level within 0.5 eV of the gap. At 900 K it is still rising at one of those limits. At 300 and 600 K its coefficient is under 100 μV/K in size, so the carriers' own conduction of heat would leave a poor thermoelectric."], "on_the_method": {"known_error": "In our only tests with gaps over 1 eV in r²SCAN, on three oxides and TiCoSb, whose gaps reach 2.2 eV, it fell short of all 14 measured coefficients, typically by a third."}}, "run_times": {"this_property": ["r²SCAN+SOC single point with band energies, 6 runs (8 atoms, 4×4×4 k-mesh): from 12 s (bands at 31 k-points) to 38 s (bands at 160 k-points) on 16 vCPUs (AMD EPYC), summing to 2.2 min.", "r²SCAN+SOC single point with band energies, 2 runs (8 atoms, 4×4×4 k-mesh): 16 s (bands at 8 k-points) and 22 s (bands at 7 k-points) on 4 vCPUs (AMD EPYC).", "Gaussian-process model of a hybrid's correction to the bands, 3 runs: 2 to 3 s each on 4 vCPUs (Intel Xeon), summing to 7 s.", "HSE06+SOC single point with band energies, 2 runs (8 atoms, 32 k-points, light settings): 2.2 min (bands at 20 k-points) and 3.1 min (bands at 28 k-points) on 16 vCPUs (AMD EPYC).", "BoltzTraP2, band interpolation and Boltzmann transport, 2 runs (8 atoms, 16 bands): 60 s (461 irreducible k-points) and 66 s (425 irreducible k-points) on 4 vCPUs (AMD EPYC).", "BoltzTraP2, band interpolation and search for valleys (8 atoms, 16 bands, 425 irreducible k-points): 18 s on 4 vCPUs (Intel Xeon).", "Together these used 2.2 vCPU-hours."]}}